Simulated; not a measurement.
{"series": "Wet etching by water, with 3 further water molecules: Si–F, with OH or OSiH₃ on the centre", "what_changes": "the number of OSiH₃ groups on the centre", "about": "These values are gathered from the members' own records, and the series may have further members that aren't given here. A pair of members is compared in the methods that have both. The methods disagree on it if two put it in opposite orders, each by more than any stated margin, and it's otherwise too close to tell if one is within that margin. Signs are counted likewise. A percentage is null where the mean size is within the margin. Agreement between methods doesn't show that they're right.", "quantities": [{"quantity": "the free-energy barrier at 25 °C, in kJ/mol, as the largest rise from the separate reactants, their complex or an intermediate", "methods_and_checks": ["Each cluster is a free molecule, whose name gives the bond that breaks after a dash, or as atoms 1 and 2 of its SMILES, and one step's rate isn't a film's etch rate. The functionals' values are def2-TZVPD single points by PySCF 2.15.1, in SMD water unless another continuum is named, on B3LYP-D4's structures, which a learned potential proposed, and with B3LYP-D4's vibrations. Any CCSD(T) is Psi4 1.11's DLPNO, with MP2's correction to the basis limit and ωB97M-V's solvation. The separate reactants are the cluster alone, and the etchant with its waters, each at 1 mol/L but for water, which is pure. Every method's barrier is along the path whose top is the lowest found by ωB97M-V, though it may start from a minimum beside that path, and every method's highest free energy is on that same path, which needn't be the lowest by the other methods. These calculations missed their check against measurements. ωB97M-V's barriers are 13 kJ/mol (17%) off on average for molecules in water, and order 49 of 53 clearly different pairs rightly, but its differences are about as far off as the measured ones are large. Against films' etch rates it's 27 kJ/mol (30%) off for Si, Ge and their compounds, and 44 (54%) too low for metals' oxides. It orders only 24 of 35 clear pairs of films rightly, and wrongly makes nitride faster than silica in dilute HF, and Ge slower than Si in H₂O₂."], "members": [{"member": "Si(OH)₃–F", "note": "Associative.", "ωB97M-V": 76.1, "PBE0-D3(BJ)": 74.8, "r²SCAN-D4": 66.4, "LC-ωPBE-D3(BJ)": 76.8, "CCSD(T)": 88.1, "ωB97M-V in C-PCM": 84.7}, {"member": "Si(OSiH₃)₂(OH)–F", "note": "Associative.", "ωB97M-V": 64.7, "PBE0-D3(BJ)": 63.3, "r²SCAN-D4": 54.8, "LC-ωPBE-D3(BJ)": 62.4, "ωB97M-V in C-PCM": 76.2}, {"member": "Si(OSiH₃)₃–F", "note": "Associative.", "ωB97M-V": 66.2, "PBE0-D3(BJ)": 65.5, "r²SCAN-D4": 54.8, "LC-ωPBE-D3(BJ)": 64.5, "CCSD(T)": 85.2, "ωB97M-V in C-PCM": 85.1}], "agreement": {"margin": 4.0, "all methods": {"on_each_member's_sign": {"agree": 3, "disagree": 0}, "on_each_pair's_order": {"agree": 1, "disagree": 0, "too_close_to_tell": 2}}, "PBE0-D3(BJ) against ωB97M-V": {"on_each_member's_sign": {"agree": 3, "disagree": 0}, "on_each_pair's_order": {"agree": 2, "disagree": 0, "too_close_to_tell": 1}, "mean_difference": -1.13, "mean_absolute_difference_as_percent_of_the_mean_size": 1.6, "mean_absolute_difference_in_changes_between_members_as_percent_of_their_mean_size": 6.1}, "r²SCAN-D4 against ωB97M-V": {"on_each_member's_sign": {"agree": 3, "disagree": 0}, "on_each_pair's_order": {"agree": 2, "disagree": 0, "too_close_to_tell": 1}, "mean_difference": -10.3, "mean_absolute_difference_as_percent_of_the_mean_size": 15.0, "mean_absolute_difference_in_changes_between_members_as_percent_of_their_mean_size": 14.9}, "LC-ωPBE-D3(BJ) against ωB97M-V": {"on_each_member's_sign": {"agree": 3, "disagree": 0}, "on_each_pair's_order": {"agree": 2, "disagree": 0, "too_close_to_tell": 1}, "mean_difference": -1.1, "mean_absolute_difference_as_percent_of_the_mean_size": 2.3, "mean_absolute_difference_in_changes_between_members_as_percent_of_their_mean_size": 26.3}, "ωB97M-V in C-PCM against ωB97M-V": {"on_each_member's_sign": {"agree": 3, "disagree": 0}, "on_each_pair's_order": {"agree": 1, "disagree": 0, "too_close_to_tell": 2}, "mean_difference": 13.0, "mean_absolute_difference_as_percent_of_the_mean_size": 18.8, "mean_absolute_difference_in_changes_between_members_as_percent_of_their_mean_size": 90.4}, "CCSD(T) against ωB97M-V": {"on_each_member's_sign": {"agree": 2, "disagree": 0}, "on_each_pair's_order": {"agree": 0, "disagree": 0, "too_close_to_tell": 1}, "mean_difference": 15.5, "mean_absolute_difference_as_percent_of_the_mean_size": 21.8, "mean_absolute_difference_in_changes_between_members_as_percent_of_their_mean_size": 70.7}}}, {"quantity": "the path's highest free energy above the separate reactants at 25 °C, in kJ/mol", "methods_and_checks": ["Each cluster is a free molecule, whose name gives the bond that breaks after a dash, or as atoms 1 and 2 of its SMILES, and one step's rate isn't a film's etch rate. The functionals' values are def2-TZVPD single points by PySCF 2.15.1, in SMD water unless another continuum is named, on B3LYP-D4's structures, which a learned potential proposed, and with B3LYP-D4's vibrations. Any CCSD(T) is Psi4 1.11's DLPNO, with MP2's correction to the basis limit and ωB97M-V's solvation. The separate reactants are the cluster alone, and the etchant with its waters, each at 1 mol/L but for water, which is pure. Every method's barrier is along the path whose top is the lowest found by ωB97M-V, though it may start from a minimum beside that path, and every method's highest free energy is on that same path, which needn't be the lowest by the other methods. These calculations missed their check against measurements. ωB97M-V's barriers are 13 kJ/mol (17%) off on average for molecules in water, and order 49 of 53 clearly different pairs rightly, but its differences are about as far off as the measured ones are large. Against films' etch rates it's 27 kJ/mol (30%) off for Si, Ge and their compounds, and 44 (54%) too low for metals' oxides. It orders only 24 of 35 clear pairs of films rightly, and wrongly makes nitride faster than silica in dilute HF, and Ge slower than Si in H₂O₂."], "members": [{"member": "Si(OH)₃–F", "ωB97M-V": 76.1, "PBE0-D3(BJ)": 74.8, "r²SCAN-D4": 66.4, "LC-ωPBE-D3(BJ)": 76.8, "CCSD(T)": 88.1, "ωB97M-V in C-PCM": 84.7}, {"member": "Si(OSiH₃)₂(OH)–F", "ωB97M-V": 64.7, "PBE0-D3(BJ)": 63.3, "r²SCAN-D4": 54.8, "LC-ωPBE-D3(BJ)": 62.4, "ωB97M-V in C-PCM": 76.2}, {"member": "Si(OSiH₃)₃–F", "ωB97M-V": 66.2, "PBE0-D3(BJ)": 65.5, "r²SCAN-D4": 54.8, "LC-ωPBE-D3(BJ)": 64.5, "CCSD(T)": 85.2, "ωB97M-V in C-PCM": 85.1}], "agreement": {"margin": 4.0, "all methods": {"on_each_member's_sign": {"agree": 3, "disagree": 0}, "on_each_pair's_order": {"agree": 1, "disagree": 0, "too_close_to_tell": 2}}, "PBE0-D3(BJ) against ωB97M-V": {"on_each_member's_sign": {"agree": 3, "disagree": 0}, "on_each_pair's_order": {"agree": 2, "disagree": 0, "too_close_to_tell": 1}, "mean_difference": -1.13, "mean_absolute_difference_as_percent_of_the_mean_size": 1.6, "mean_absolute_difference_in_changes_between_members_as_percent_of_their_mean_size": 6.1}, "r²SCAN-D4 against ωB97M-V": {"on_each_member's_sign": {"agree": 3, "disagree": 0}, "on_each_pair's_order": {"agree": 2, "disagree": 0, "too_close_to_tell": 1}, "mean_difference": -10.3, "mean_absolute_difference_as_percent_of_the_mean_size": 15.0, "mean_absolute_difference_in_changes_between_members_as_percent_of_their_mean_size": 14.9}, "LC-ωPBE-D3(BJ) against ωB97M-V": {"on_each_member's_sign": {"agree": 3, "disagree": 0}, "on_each_pair's_order": {"agree": 2, "disagree": 0, "too_close_to_tell": 1}, "mean_difference": -1.1, "mean_absolute_difference_as_percent_of_the_mean_size": 2.3, "mean_absolute_difference_in_changes_between_members_as_percent_of_their_mean_size": 26.3}, "ωB97M-V in C-PCM against ωB97M-V": {"on_each_member's_sign": {"agree": 3, "disagree": 0}, "on_each_pair's_order": {"agree": 1, "disagree": 0, "too_close_to_tell": 2}, "mean_difference": 13.0, "mean_absolute_difference_as_percent_of_the_mean_size": 18.8, "mean_absolute_difference_in_changes_between_members_as_percent_of_their_mean_size": 90.4}, "CCSD(T) against ωB97M-V": {"on_each_member's_sign": {"agree": 2, "disagree": 0}, "on_each_pair's_order": {"agree": 0, "disagree": 0, "too_close_to_tell": 1}, "mean_difference": 15.5, "mean_absolute_difference_as_percent_of_the_mean_size": 21.8, "mean_absolute_difference_in_changes_between_members_as_percent_of_their_mean_size": 70.7}}}, {"quantity": "the free energy of the whole reaction with the neutral reagent, between separate molecules with no explicit water at 25 °C, in kJ/mol", "methods_and_checks": ["Each cluster is a free molecule, whose name gives the bond that breaks after a dash, or as atoms 1 and 2 of its SMILES, and one step's rate isn't a film's etch rate. The functionals' values are def2-TZVPD single points by PySCF 2.15.1, in SMD water unless another continuum is named, on B3LYP-D4's structures, which a learned potential proposed, and with B3LYP-D4's vibrations. Any CCSD(T) is Psi4 1.11's DLPNO, with MP2's correction to the basis limit and ωB97M-V's solvation. The separate reactants are the cluster alone, and the etchant with its waters, each at 1 mol/L but for water, which is pure.", "Against eight measured equilibria, ωB97M-V's net reactions are 28 kJ/mol (109%) too favourable for the four in which HF replaces a borate's OH, and 6 (47%) off on average for the rest.", "Against the NBS tables (Wagman et al., J. Phys. Chem. Ref. Data 11, Suppl. 2, 1982), ωB97M-V in SMD hydrates a lone HF 14 kJ/mol (43%) too weakly, and a water 4 kJ/mol (16%) too strongly, which by itself makes the side with HF too high."], "members": [{"member": "Si(OH)₃–F", "ωB97M-V": 34.2, "PBE0-D3(BJ)": 32.8, "r²SCAN-D4": 36.2, "LC-ωPBE-D3(BJ)": 33.0, "CCSD(T)": 35.1, "ωB97M-V in C-PCM": 31.8}, {"member": "Si(OSiH₃)(OH)₂–F", "ωB97M-V": 33.0, "PBE0-D3(BJ)": 31.6, "r²SCAN-D4": 34.9, "LC-ωPBE-D3(BJ)": 31.8, "CCSD(T)": 34.0, "ωB97M-V in C-PCM": 30.7}, {"member": "Si(OSiH₃)₂(OH)–F", "ωB97M-V": 30.9, "PBE0-D3(BJ)": 29.8, "r²SCAN-D4": 32.9, "LC-ωPBE-D3(BJ)": 29.9, "CCSD(T)": 32.2, "ωB97M-V in C-PCM": 28.4}, {"member": "Si(OSiH₃)₃–F", "ωB97M-V": 32.2, "PBE0-D3(BJ)": 30.5, "r²SCAN-D4": 34.5, "LC-ωPBE-D3(BJ)": 30.3, "CCSD(T)": 33.7, "ωB97M-V in C-PCM": 30.3}], "agreement": {"margin": 4.0, "all methods": {"on_each_member's_sign": {"agree": 4, "disagree": 0}, "on_each_pair's_order": {"agree": 0, "disagree": 0, "too_close_to_tell": 6}}, "PBE0-D3(BJ) against ωB97M-V": {"on_each_member's_sign": {"agree": 4, "disagree": 0}, "on_each_pair's_order": {"agree": 0, "disagree": 0, "too_close_to_tell": 6}, "mean_difference": -1.4, "mean_absolute_difference_as_percent_of_the_mean_size": 4.3, "mean_absolute_difference_in_changes_between_members_as_percent_of_their_mean_size": null}, "r²SCAN-D4 against ωB97M-V": {"on_each_member's_sign": {"agree": 4, "disagree": 0}, "on_each_pair's_order": {"agree": 0, "disagree": 0, "too_close_to_tell": 6}, "mean_difference": 2.05, "mean_absolute_difference_as_percent_of_the_mean_size": 6.3, "mean_absolute_difference_in_changes_between_members_as_percent_of_their_mean_size": null}, "LC-ωPBE-D3(BJ) against ωB97M-V": {"on_each_member's_sign": {"agree": 4, "disagree": 0}, "on_each_pair's_order": {"agree": 0, "disagree": 0, "too_close_to_tell": 6}, "mean_difference": -1.33, "mean_absolute_difference_as_percent_of_the_mean_size": 4.1, "mean_absolute_difference_in_changes_between_members_as_percent_of_their_mean_size": null}, "CCSD(T) against ωB97M-V": {"on_each_member's_sign": {"agree": 4, "disagree": 0}, "on_each_pair's_order": {"agree": 0, "disagree": 0, "too_close_to_tell": 6}, "mean_difference": 1.18, "mean_absolute_difference_as_percent_of_the_mean_size": 3.6, "mean_absolute_difference_in_changes_between_members_as_percent_of_their_mean_size": null}, "ωB97M-V in C-PCM against ωB97M-V": {"on_each_member's_sign": {"agree": 4, "disagree": 0}, "on_each_pair's_order": {"agree": 0, "disagree": 0, "too_close_to_tell": 6}, "mean_difference": -2.28, "mean_absolute_difference_as_percent_of_the_mean_size": 7.0, "mean_absolute_difference_in_changes_between_members_as_percent_of_their_mean_size": null}}}]}